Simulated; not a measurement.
{"formula": "PdS6I2", "space_group": "P-1", "property": "effective masses", "method": {"name": "r²SCAN+rVV10 without spin–orbit coupling or phonons, as the bare bands' conductivity masses, averaged over each edge's carriers at 300 K", "program": "The DFT code and BoltzTraP2 26.3.1"}, "notes": ["A carrier's mass is the harmonic mean over directions.", "The distance to the next band is the least at one k-point, among the states within 0.1 eV of the edge.", "Spin–orbit coupling on its heavy atoms can change the masses markedly.", "Coordinates of k are in the reciprocal axes of the conventional cell."], "caution": "Some of these results are doubtful; see the notes after them.", "values": {"electron_mass_mₑ": 1.0, "electron_masses_by_direction_mₑ": {"at 13° from [110]": 0.41, "at 13° from c": 2.5, "at 28° from [1−10]": 6.1}, "electron_density_of_states_mass_mₑ": 1.8, "effective_density_of_conduction_states_at_300_K_per_cm3": 6e+19, "conduction_bottom_at": "zone-boundary point k = (0.5, −0.5, 0)", "distance_to_the_next_conduction_band_eV": 1.2, "hole_mass_mₑ": 1.3, "hole_masses_by_direction_mₑ": {"at 4° from a": 0.54, "at 6° from c": 3.5, "at 7° from the normal to the ac plane": 5.6}, "hole_density_of_states_mass_mₑ": 3.8, "effective_density_of_valence_states_at_300_K_per_cm3": 1.8e+20, "valence_top_at": "near k = (0.02, 0.46, −0.14)", "distance_to_the_next_valence_band_eV": 0.35}, "structure": {"cell": {"a": 4.418, "b": 7.466, "c": 8.025, "alpha": 117.99, "beta": 89.27, "gamma": 96.34}, "sites": [["Pd", "1a", 0, 0, 0], ["S", "2i", 0.0729, 0.7602, 0.2699], ["S", "2i", 0.1178, 0.2623, 0.5057], ["S", "2i", 0.1392, 0.9916, 0.7189], ["I", "2i", 0.423, 0.3191, 0.1464]], "relaxed_in": "r²SCAN+rVV10", "starting_structure": "a calculated one from the Open Quantum Materials Database"}, "ground_state": {"method": "r²SCAN+rVV10", "program": "dft", "energy_above_hull_meV_per_atom": 49, "magnetic_order": "none"}, "notes_on_the_results": {"notes": ["HSE06 puts the valence top at zone-boundary point k = (0, 0.5, 0), so the holes' masses may differ from these.", "The gap of these bands, 0.82 eV, is well under HSE06's with spin–orbit coupling, 1.50, so their edges may be other states than the real ones, or have other shapes.", "The remaining notes are on the crystal's structure and ground state.", "In our tests on compounds of Rh, Ir, Pd, Pt or Au with oxygen or a halogen, so narrow a gap in r²SCAN+rVV10 was typically 45 to 65% narrower than HSE06's, which may itself be too wide."], "on_the_method": {"known_error": "These bands' gap is far from HSE06's, which our tests don't cover, and a light band's mass can then be off by a factor of two or more."}}, "run_times": {"this_property": ["r²SCAN+rVV10 single point with band energies, 5 runs (9 atoms, 96 k-points): from 9 s (bands at 121 k-points) to 19 s (bands at 320 k-points) on 16 vCPUs (Intel Xeon), summing to 76 s.", "r²SCAN+rVV10 single point with band energies (9 atoms, 96 k-points, bands at 1 k-point): 20 s on 4 vCPUs (Intel Xeon).", "BoltzTraP2, band interpolation and Boltzmann transport (9 atoms, 3 bands, 630 irreducible k-points): 10 s on 4 vCPUs (AMD EPYC).", "Together these used 22 vCPU-minutes."]}}